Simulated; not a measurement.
{"formula": "Pr7Pt3", "space_group": "P6_3mc", "property": "orbital make-up of the electronic states", "method": {"name": "r²SCAN, with Löwdin's projections of the states", "program": "our DFT code", "known_error": "In our tests on 61 crystals, our DFT code and VASP agreed within 0.05 eV on a centre and 1 point on a share nine times in ten, but another choice of orbitals often changes a share by 10 to 60% of itself, and typically moves a centre by 0.1 eV, or by 0.3 for an early metal's d and 0.7 for a metal's p."}, "notes": ["Our DFT code projects the states on free atoms' orbitals, made orthogonal by Löwdin's method, and our own script averages over energy, so counts and shares are approximate.", "A shell's centre is the mean energy of the middle 80% of its filled states, over all its element's atoms, and its marks are the means around their 10% and 90% points. Its count includes its share of the bonds, so a formally empty shell has one too.", "Energies are from the Fermi level, and states are counted down to −12 eV, or −17 for Pr 5d. A shell may have gaps between its marks, so its centre is a mean and needn't be a level. Weight in a distant band can pull a mark far out, and the centre too.", "Densities of states are of both spins, and are converged to about 5%, except beside narrow peaks and in dips. Those at the Fermi level are averaged over about 0.1 eV, so beside a steep edge they take in its tail.", "The rest of the states lies in shells that aren't named, such as most elements' outer s, or in no orbital, as between the atoms. Most metals' empty p shells aren't projected on, so their neighbours' counts and shares take in part of that weight.", "The d shell of Pr is wide enough to take in part of the neighbours' states, so its weight in the filled states and at the Fermi level can be too high.", "These states are calculated without spin–orbit coupling, which would split Pt 5d.", "The remaining notes are on the crystal's structure and ground state.", "Pr is calculated as trivalent, with its 4f electrons held in the core, so their moment and levels are left out. Its PAW file is pslibrary's, regenerated with an added f projector that was set by agreement with VASP.", "The ground state's values with spin–orbit coupling are our DFT code's without it, plus the changes that VASP finds in r²SCAN, since our DFT code can't add it with our PAW files that hold 4f electrons in the core."], "values": {"filled_shells": {"Pr 5d": {"electrons_per_atom": 2.2, "centre_eV": -1.63, "lower_mark_eV": -4.0, "upper_mark_eV": -0.2}, "Pt 5d": {"electrons_per_atom": 8.9, "centre_eV": -3.55, "lower_mark_eV": -4.0, "upper_mark_eV": -3.1}}, "states_at_the_fermi_level_per_eV_per_atom": 1.04, "mean_states_per_eV_per_atom_in_ranges_from_the_fermi_level": {"−1.5 to 0 eV": 0.8, "−0.3 to 0 eV": 1.15, "0 to 0.3 eV": 0.99, "0 to 1.5 eV": 1.09}, "shares_at_the_fermi_level_percent": {"Pr 5d": 83, "Pt 5d": 4, "the rest": 13}, "states_at_the_fermi_level_per_eV_per_atom_of_its_element": {"Pr 5d": 1.23, "Pt 5d": 0.15}}, "structure": {"cell": {"a": 10.256, "c": 6.533}, "sites": [["Pr", "2b", "1/3", "2/3", 0], ["Pr", "6c", 0.1267, 0.8733, 0.2127], ["Pr", "6c", 0.4631, 0.5369, 0.5186], ["Pt", "6c", 0.1891, 0.8109, 0.7674]], "relaxed_in": "r²SCAN", "starting_structure": "a calculated one from the Materials Project"}, "ground_state": {"method": "r²SCAN", "program": "our DFT code", "energy_above_hull_meV_per_atom": 0, "magnetic_order_without_4f_moments": "none"}, "notes_on_the_results": {"notes": ["Within 1.5 eV of the Fermi level the density of states, per eV and atom and averaged over about 0.1 eV, is highest (1.46) at +0.80 eV. Within 1.5 eV of the Fermi level it is lowest (0.40) at −1.15 eV."]}, "run_times": {"this_property": ["Our DFT code, r²SCAN single point with density of states (20 atoms, 96 k-points, 640-point k-mesh for the density of states): 2.4 min on 16 vCPUs (AMD EPYC)."]}}